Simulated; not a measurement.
{"material": "amorphous SiO₂/largely crystalline HfO₂ with an oxide layer of 75% Na and 25% Ga", "family": "dipole layers between amorphous silica and largely crystalline hafnia", "design": {"dopant": "Ga", "codopant": "Na", "share": 75}, "added_cations_1e14_per_cm2": {"Ga": 1.81, "Na": 5.44}, "method": "Learned potentials made this structure. NEP89 quenched the two films, and PET-MAD relaxed them, and then, with every mass set to 25 u, melted the middle of the stack at 5000 K, held it at 3200 K for 4.5 ps, cooled it to 1400 K in 9 ps and then to 100 K, and relaxed it. r²SCAN at 500 eV (PAW, Γ point, dipole correction) then relaxed it for up to 12 steps, towards 0.12 eV/Å. Atoms tagged 0 stayed where the potentials put them, and those tagged 2 moved as one body. The undoped stacks' and crystalline oxides' values were calculated beforehand in the DFT code, with the same PAW files. A threshold shift is the vacuum step of a blank, which is the same stack with a layer of HfO₂, less this stack's.", "check_against_measurements": "This method missed its check: for six elements, differences between mean shifts were 0.32 V off, where 0.25 was allowed and predicting no change gives 0.44. That supports a large change's direction, and not its size. The other quantities are unchecked. No measured shift was compared for Ga. No measured shift was compared for Na.", "limits": "There is no silicon channel, gate metal or fixed charge, and the layer was put at the interface by hand. The potentials have no explicit long-range electrostatics. PET-MAD's energies favour large dipoles more than r²SCAN's do, so it probably exaggerates differences between layers. The slab's free faces can set its gap. The melt's height is fixed by an assumed volume for each oxide, which the added thickness mostly repeats.", "note": "This is one small glass. Its step scatters from glass to glass by 0.6 to 1.2 V, depending on the layer, so only the mean of many is a prediction. A state's shares are as the DFT code divides it among the atoms, and another division would give other shares.", "zero_of_the_shifts": "The blank only adds HfO₂ to HfO₂, which should shift nothing, yet its vacuum step lies 0.26 ± 0.05 V from that of the stack with no layer, for an unknown cause. So the zero of these shifts is unsure by about that much, and those from the blank were mostly more negative than the measured ones.", "threshold_shift_of_all_cells_V": {"mean": -1.174, "standard_error": 0.081, "cells": 125, "mean_from_the_stack_with_no_layer": -0.91}, "r2SCAN": {"vacuum_step_hafnia_less_silica_eV": -0.189, "slab_gap_eV": 3.899, "highest_filled_state_shares": {"O": 0.96, "Si": 0.0, "Hf": 0.04, "Na": 0.0, "Ga": 0.0}, "lowest_empty_state_shares": {"O": 0.58, "Si": 0.14, "Hf": 0.14, "Na": 0.09, "Ga": 0.05}, "threshold_shift_V": -1.456, "largest_force_left_eV_per_angstrom": 0.073, "dopants": {"Ga": {"effective_coordination_number": 3.88, "oxygen_bond_angstrom": 1.867, "share_of_its_oxygens_on_Si": 0.38, "share_of_its_oxygens_on_Hf": 0.75}, "Na": {"effective_coordination_number": 3.77, "oxygen_bond_angstrom": 2.386, "share_of_its_oxygens_on_Si": 0.74, "share_of_its_oxygens_on_Hf": 0.39}}, "Si_O_Si_bridges": 44, "oxygens_on_one_Si": 9, "O_O_bonds": 0}, "structure_from_the_learned_potentials": {"cell_angstrom": [10.5, 10.5, 28.0], "elements": "O O O O O O Si Si Si O O O Si O Si Si Si Si O O O O O Si O O O Si O O Si O O O Si O O O Si O O Si O O O O O Si Si O Si O O O O O Si O O Si O Si O Si Si Si O O Si O O O O Hf Hf O Hf Hf O O Hf O O O Hf O O O O O O O Hf O Hf O O O O O Hf Hf O O O Hf Hf Hf O Hf O Hf O O O Hf O Hf O O O O O Hf O O O O O Hf O O Hf O Hf O O O Hf O O Hf Hf O O O Na Ga Na Ga O Na O Na Na Na O O", "tags": "11001100000011010001100001110101101101101100000100001011100001010101011112222112122221212122212121222122211211112112121221211112221211111111221211111111111111", "positions_angstrom": [[4.753, 6.298, 12.833], [1.483, 3.898, 10.76], [2.245, 6.961, 5.889], [9.739, 0.756, 5.102], [0.77, 1.41, 10.983], [7.072, 9.948, 10.108], [4.377, 3.445, 6.67], [8.325, 4.834, 6.451], [2.793, 5.748, 6.817], [3.972, 4.904, 6.038], [1.731, 2.239, 8.74], [9.006, 8.667, 5.43], [5.807, 10.154, 13.437], [4.54, 9.443, 12.504], [6.05, 4.673, 8.678], [8.004, 0.173, 11.292], [5.438, 9.182, 6.507], [8.047, 7.608, 6.227], [8.058, 1.578, 6.873], [4.706, 3.699, 12.136], [3.847, 8.071, 10.299], [2.16, 9.079, 7.64], [0.265, 2.458, 6.679], [9.608, 6.411, 8.462], [4.755, 3.789, 8.231], [7.057, 3.922, 9.743], [3.498, 5.512, 10.663], [0.624, 10.338, 11.033], [3.973, 8.956, 5.831], [8.793, 3.902, 11.874], [6.451, 1.424, 6.751], [7.901, 1.711, 10.873], [2.56, 4.968, 13.181], [10.213, 9.863, 7.309], [8.362, 3.219, 10.457], [9.697, 3.014, 9.555], [1.187, 9.284, 5.232], [5.595, 6.115, 9.322], [5.389, 2.841, 13.406], [9.506, 5.06, 7.563], [9.325, 6.178, 9.998], [3.846, 5.13, 12.222], [5.422, 9.258, 8.15], [1.712, 4.614, 7.289], [3.032, 2.526, 6.557], [6.487, 8.022, 6.1], [5.645, 2.652, 6.039], [4.018, 6.607, 9.602], [9.346, 2.083, 6.013], [3.34, 6.514, 8.13], [2.411, 8.58, 6.104], [6.914, 4.845, 7.298], [7.306, 10.364, 12.703], [8.411, 7.38, 7.836], [0.457, 9.522, 9.693], [9.56, 10.133, 11.638], [0.758, 2.743, 10.036], [0.404, 7.352, 8.233], [8.251, 6.157, 5.514], [1.647, 2.975, 7.311], [6.047, 0.08, 5.947], [3.67, 9.475, 11.145], [5.942, 1.275, 8.284], [8.549, 3.509, 13.464], [10.173, 9.781, 5.688], [5.744, 10.429, 9.214], [8.738, 3.546, 5.529], [4.42, 0.114, 10.181], [0.667, 8.96, 8.253], [6.964, 3.203, 13.576], [2.102, 9.783, 11.553], [5.227, 1.255, 13.139], [5.227, 7.072, 15.766], [1.906, 4.468, 21.365], [8.903, 4.462, 21.371], [0.154, 0.326, 21.074], [0.159, 7.051, 22.467], [5.501, 5.949, 17.534], [3.407, 10.15, 17.039], [7.157, 5.577, 21.087], [2.031, 5.94, 17.633], [7.157, 0.328, 21.08], [5.408, 5.908, 22.898], [0.138, 3.048, 20.883], [3.655, 1.798, 22.466], [8.594, 7.371, 15.774], [1.904, 0.658, 22.884], [6.926, 7.382, 17.754], [5.403, 3.096, 22.851], [7.427, 4.71, 16.991], [1.914, 8.351, 22.83], [3.673, 8.3, 20.878], [0.15, 1.8, 22.466], [1.926, 2.646, 15.253], [3.664, 7.054, 22.466], [1.612, 4.506, 19.042], [8.91, 8.349, 22.844], [5.904, 10.239, 15.08], [1.91, 5.912, 22.89], [1.898, 3.098, 22.833], [5.409, 9.713, 21.362], [0.126, 0.046, 18.764], [8.906, 0.653, 22.891], [3.659, 0.328, 21.072], [5.414, 8.35, 22.841], [7.2, 0.164, 18.611], [8.979, 7.982, 17.731], [5.409, 4.462, 21.374], [1.197, 1.633, 18.311], [3.61, 8.819, 18.633], [2.162, 7.895, 17.342], [7.234, 3.447, 18.606], [5.401, 0.653, 22.889], [8.973, 1.517, 18.767], [3.653, 5.023, 16.779], [7.153, 1.8, 22.473], [0.644, 0.272, 15.219], [8.905, 9.712, 21.364], [1.93, 9.729, 19.317], [8.912, 5.906, 22.895], [3.663, 3.049, 20.885], [8.939, 4.273, 19.272], [3.661, 5.575, 21.082], [2.799, 4.298, 15.05], [5.398, 9.794, 19.157], [6.291, 1.8, 17.975], [6.256, 8.363, 13.722], [8.897, 3.096, 22.849], [7.151, 3.046, 20.888], [1.907, 9.717, 21.358], [9.988, 3.323, 16.697], [0.156, 5.574, 21.081], [0.074, 3.211, 18.694], [2.913, 8.408, 14.564], [1.941, 9.39, 15.952], [8.859, 9.472, 19.27], [4.072, 6.87, 18.55], [7.707, 9.726, 16.961], [6.76, 8.381, 15.709], [5.657, 4.527, 19.073], [0.153, 8.299, 20.881], [7.162, 7.053, 22.473], [9.308, 5.243, 16.191], [7.163, 8.298, 20.883], [4.599, 3.323, 14.727], [9.428, 2.242, 13.996], [3.46, 1.71, 19.021], [0.234, 2.072, 15.332], [0.209, 5.426, 11.638], [4.483, 7.634, 14.025], [9.028, 4.82, 14.28], [9.19, 10.424, 14.097], [1.168, 5.35, 15.931], [7.407, 7.199, 10.469], [3.595, 2.794, 10.244], [4.754, 1.361, 16.06], [10.124, 6.358, 17.769], [0.016, 9.274, 17.259]]}, "structure_after_r2SCAN": {"cell_angstrom": [10.5, 10.5, 28.0], "elements": "O O O O O O Si Si Si O O O Si O Si Si Si Si O O O O O Si O O O Si O O Si O O O Si O O O Si O O Si O O O O O Si Si O Si O O O O O Si O O Si O Si O Si Si Si O O Si O O O O Hf Hf O Hf Hf O O Hf O O O Hf O O O O O O O Hf O Hf O O O O O Hf Hf O O O Hf Hf Hf O Hf O Hf O O O Hf O Hf O O O O O Hf O O O O O Hf O O Hf O Hf O O O Hf O O Hf Hf O O O Na Ga Na Ga O Na O Na Na Na O O", "tags": "11001100000011010001100001110101101101101100000100001011100001010101011112222112122221212122212121222122211211112112121221211112221211111111221211111111111111", "positions_angstrom": [[4.581, 6.384, 12.794], [1.444, 3.875, 10.76], [2.245, 6.961, 5.889], [9.739, 0.756, 5.102], [0.662, 1.395, 10.948], [6.991, 9.948, 10.133], [4.377, 3.445, 6.67], [8.325, 4.834, 6.451], [2.793, 5.748, 6.817], [3.972, 4.904, 6.038], [1.731, 2.239, 8.74], [9.006, 8.667, 5.43], [5.667, 10.228, 13.408], [4.414, 9.542, 12.463], [6.05, 4.673, 8.678], [7.929, 0.182, 11.311], [5.438, 9.182, 6.507], [8.047, 7.608, 6.227], [8.058, 1.578, 6.873], [4.568, 3.776, 12.093], [3.825, 8.104, 10.266], [2.16, 9.079, 7.64], [0.265, 2.458, 6.679], [9.608, 6.411, 8.462], [4.755, 3.789, 8.231], [7.04, 3.913, 9.729], [3.396, 5.553, 10.621], [0.526, 10.326, 11.026], [3.973, 8.956, 5.831], [8.744, 3.906, 11.845], [6.451, 1.424, 6.751], [7.877, 1.703, 10.831], [2.394, 5.036, 13.126], [10.213, 9.863, 7.309], [8.343, 3.21, 10.437], [9.669, 3.022, 9.517], [1.187, 9.284, 5.232], [5.576, 6.106, 9.337], [5.244, 2.924, 13.363], [9.506, 5.06, 7.563], [9.312, 6.178, 9.992], [3.699, 5.193, 12.193], [5.422, 9.258, 8.15], [1.712, 4.614, 7.289], [3.032, 2.526, 6.557], [6.487, 8.022, 6.1], [5.645, 2.652, 6.039], [4.002, 6.627, 9.599], [9.346, 2.083, 6.013], [3.34, 6.514, 8.13], [2.411, 8.58, 6.104], [6.914, 4.845, 7.298], [7.193, 10.435, 12.71], [8.411, 7.38, 7.836], [0.372, 9.514, 9.68], [9.47, 10.109, 11.638], [0.719, 2.732, 10.021], [0.404, 7.352, 8.233], [8.251, 6.157, 5.514], [1.647, 2.975, 7.311], [6.047, 0.08, 5.947], [3.591, 9.512, 11.092], [5.942, 1.275, 8.284], [8.402, 3.587, 13.432], [10.173, 9.781, 5.688], [5.696, 10.441, 9.213], [8.738, 3.546, 5.529], [4.339, 0.148, 10.118], [0.667, 8.96, 8.253], [6.811, 3.32, 13.499], [2.019, 9.781, 11.495], [5.115, 1.34, 13.073], [4.983, 7.15, 15.712], [1.62, 4.582, 21.29], [8.617, 4.576, 21.296], [-0.132, 0.441, 20.998], [-0.127, 7.166, 22.391], [5.248, 6.044, 17.488], [3.164, 10.24, 16.966], [6.871, 5.692, 21.011], [1.789, 6.031, 17.56], [6.871, 0.442, 21.005], [5.122, 6.022, 22.822], [-0.148, 3.163, 20.807], [3.369, 1.913, 22.391], [8.372, 7.471, 15.727], [1.618, 0.773, 22.808], [6.68, 7.479, 17.691], [5.117, 3.21, 22.775], [7.176, 4.796, 16.914], [1.628, 8.466, 22.754], [3.387, 8.415, 20.802], [-0.136, 1.914, 22.39], [1.749, 2.724, 15.266], [3.378, 7.168, 22.39], [1.341, 4.616, 18.973], [8.624, 8.463, 22.768], [5.699, 10.33, 15.046], [1.624, 6.026, 22.814], [1.612, 3.213, 22.757], [5.123, 9.828, 21.286], [-0.141, 0.171, 18.692], [8.62, 0.768, 22.816], [3.373, 0.442, 20.996], [5.128, 8.464, 22.766], [6.929, 0.27, 18.557], [8.755, 8.089, 17.686], [5.123, 4.577, 21.299], [0.914, 1.754, 18.225], [3.341, 8.928, 18.582], [1.899, 7.992, 17.284], [6.968, 3.53, 18.531], [5.115, 0.768, 22.814], [8.685, 1.644, 18.702], [3.43, 5.096, 16.741], [6.867, 1.914, 22.398], [0.441, 0.374, 15.177], [8.619, 9.827, 21.289], [1.65, 9.849, 19.238], [8.626, 6.02, 22.82], [3.377, 3.164, 20.81], [8.658, 4.396, 19.193], [3.375, 5.69, 21.006], [2.605, 4.375, 15.014], [5.12, 9.904, 19.087], [6.013, 1.887, 17.902], [6.08, 8.444, 13.695], [8.611, 3.211, 22.774], [6.865, 3.161, 20.813], [1.621, 9.832, 21.282], [9.75, 3.442, 16.633], [-0.13, 5.689, 21.005], [-0.202, 3.33, 18.647], [2.707, 8.495, 14.484], [1.72, 9.462, 15.885], [8.6, 9.586, 19.2], [3.824, 6.984, 18.476], [7.464, 9.817, 16.919], [6.532, 8.459, 15.689], [5.398, 4.62, 19.003], [-0.133, 8.413, 20.805], [6.876, 7.168, 22.397], [9.049, 5.351, 16.136], [6.877, 8.412, 20.808], [4.422, 3.405, 14.664], [9.239, 2.316, 13.999], [3.183, 1.856, 18.911], [0.048, 2.172, 15.328], [0.184, 5.41, 11.68], [4.29, 7.716, 13.985], [8.857, 4.925, 14.212], [8.944, 10.501, 14.23], [0.978, 5.446, 15.843], [7.409, 7.281, 10.406], [3.56, 2.815, 10.249], [4.514, 1.438, 16.007], [9.898, 6.455, 17.688], [-0.24, 9.387, 17.191]]}, "run_times": ["melt and quench of 2 cells with the learned potential PET-MAD, 64 runs (158 atoms): 2,685 to 6,241 s each on 4 vCPUs (AMD EPYC, Intel Xeon).", "r²SCAN relaxation, 125 runs (158 atoms): 138 to 780 s each on 16 vCPUs (AMD EPYC, Intel Xeon).", "HSE06 single point, 4 runs (158 atoms): 514 to 1,085 s each on 16 vCPUs (AMD EPYC, Intel Xeon)."]}